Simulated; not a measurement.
{"material": "amorphous Ti₀.₈In₀.₂O₁.₃₈N₀.₃₅ on Si", "family": "amorphous insulators on silicon, germanium and other cubic channels", "design": {"channel": "Si", "host": "Ti", "guest": "In", "share": 0.2, "nitrogen": 0.2}, "what": "band alignment of amorphous Ti₀.₈In₀.₂O₁.₃₈N₀.₃₅ and Si(001), as the mean of 10 stacks", "method": "A stack is periodic, with two abrupt interfaces on Si(001), and has no native oxide, interlayer, hydrogen or fixed charge. The insulator has just enough extra anions to take the electrons of the faces' cut bonds. The insulator was melted and quenched between the faces by the learned potential PET-MAD, with every mass set to 25 u, under restraints that keep the channel whole, its back bonds free of anions, the anions apart and the film unpolarised. Then r²SCAN relaxed it for up to about eight steps at one k-point, with the channel's inner planes held, and lined up the two sides by the potentials at their atoms. The insulator's edges are medians over 6 cells of the glass alone, which PET-MAD quenched and r²SCAN relaxed. They are from PBE0 with 1/ε∞ of exact exchange, in one snapshot of PET-MAD's zero-point and 300 K vibrations. The channel's edges are HSE06's at r²SCAN's lattice, with the valence edge raised as spin–orbit coupling raises r²SCAN's. The code is our DFT code, but for the channel's lattice and spin–orbit shift and the glass's ε∞, which are VASP's. The optical permittivity is from r²SCAN in VASP.", "check_against_measurements": {"summary": "This method failed its check, against internal photoemission from one group on 12 channels and photoemission from seven groups on silicon. Between channels, a change in the insulator's conduction edge over the channel's valence edge was 0.68 eV off (root mean square), where 0.5 was allowed and predicting no change gives 0.70. A change of insulator was 0.69 eV off for electrons, against 0.64, and 0.87 for holes, against 0.92. Without silica, both were about twice as far off as predicting no change. Against internal photoemission, the conduction edges of insulators other than silica lay 0.5 eV too low on silicon, on average, and 0.5 eV too high on germanium. Barriers for holes were 0.7 eV too high on average, and Al₂O₃'s and HfO₂'s on silicon 0.9 to 2.3 eV too high. Nine of the alloy channels weren't compared, SiGe among them. The channel's gap, which the barrier for electrons subtracts, is unchecked, as are the density, the permittivity and the bonds.", "properties": {}}, "caveats": ["The potential feels no long-range field, and it sets where the ions near the interface end up, and so the interface's dipole. Melting eight pairs again in r²SCAN moved their mean barriers by up to 0.7 eV, and the standard errors leave that out.", "A stack has a gap if r²SCAN gives it over 0.3 eV at its one k-point. The others are averaged in, and the mean is unsound if they are the majority.", "By our own rule, a cell is partly crystallised if its cations' strongest Bragg peak is over half a perfect crystal's. Glassy ones have 0.15 to 0.4 of it, and some lie between.", "The hybrid's gaps of these glasses can miss those of real films by about 2 eV either way. Silica's is 9.9 eV against a measured 8.9 (Afanas'ev and Stesmans, 2000)."], "against_photoemission": "This very pair wasn't compared. In the check's TiO₂ on Si, the barrier for holes is 1.13 eV above one group's measured value. Nitrogen moves the valence edge, and this design may miss by another amount.", "percent_of_stacks_with_a_gap": 40.0, "channel_gap_ev": 1.117, "values": {"electron_barrier_ev": null, "hole_barrier_ev": null, "insulator_gap_ev": 3.535}, "standard_errors_of_sampling": {"electron_barrier_ev": 0.134, "hole_barrier_ev": 0.14, "insulator_gap_ev": 0.097}, "standard_deviation_between_stacks_ev": 0.39, "with_the_glass_edges_from": {"r2scan": {"electron_barrier_ev": null, "hole_barrier_ev": null}, "hse06": {"electron_barrier_ev": null, "hole_barrier_ev": null}, "dielectric_dependent_pbe0_at_rest": {"electron_barrier_ev": null, "hole_barrier_ev": null}}, "partly_crystallised_but_counted_with_the_rest": {"stacks": "0 of 10", "cells_of_the_glass": "0 of 6"}, "definitions": "The barrier for holes is the channel's valence edge less the insulator's, and that for electrons is the insulator's conduction edge less the channel's. By our own rule, the glass's valence edge passes over one filled level for every 20 anions, which in oxides usually puts it 0.2 to 0.7 eV under the highest, and with nitrogen can put it further. Its conduction edge passes over up to as many empty levels that are spread over fewer than ten atoms.", "notes_on_the_results": {"why_null": "Most of this design's stacks have no gap, so charge can cross their interfaces and pin the line-up. The mean barriers are left null, as are those of each stack with no gap."}, "run_times": ["r²SCAN and HSE06 on the channel's crystal in our DFT code (8 atoms): 26 s on 16 vCPUs (Intel Xeon).", "melt, quench and vibrations of the glass with PET-MAD, 6 runs (109 atoms): 823 to 2,716 s each on 4 vCPUs (AMD EPYC, Intel Xeon).", "r²SCAN relaxation of the glass in our DFT code, 6 runs (109 atoms): 201 to 490 s each on 16 vCPUs (AMD EPYC, Intel Xeon).", "levels of the glass in our DFT code, once with HSE06 and twice with dielectric-dependent PBE0, 6 runs (109 atoms): 264 to 1,374 s each on 16 vCPUs (AMD EPYC, Intel Xeon).", "melt and quench of the insulator on the channel with PET-MAD, 10 runs (225 atoms): 664 to 1,146 s each on 16 vCPUs (AMD EPYC, Intel Xeon).", "r²SCAN relaxation of the stack in our DFT code, 10 runs (225 atoms): 151 to 604 s each on 16 vCPUs (AMD EPYC, Intel Xeon)."]}